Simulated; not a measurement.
{"formula": "CdHfCl6", "space_group": "P-31c", "property": "effective masses", "method": {"name": "r²SCAN+rVV10 without spin–orbit coupling or phonons, as the bare bands' conductivity masses, averaged over each edge's carriers at 300 K", "program": "The DFT code and BoltzTraP2 26.3.1"}, "notes": ["A carrier's mass is the harmonic mean over directions.", "The distance to the next band is the least at one k-point, among the states within 0.1 eV of the edge.", "Values are capped at 50 mₑ. A heavier mass is only rough, and the interpolation's noise can make it far too light.", "Coordinates of k are in the reciprocal axes of the conventional cell.", "The remaining notes are on the crystal's structure and ground state.", "The gap of a halide in r²SCAN+rVV10 is typically 25 to 35% too narrow, by our tests."], "caution": "Some of these results are doubtful; see the notes after them.", "values": {"electron_mass_mₑ": 3.5, "electron_masses_by_direction_mₑ": {"in the ab plane": 2.4, "along c": "over 50"}, "electron_density_of_states_mass_mₑ": 4.7, "effective_density_of_conduction_states_at_300_K_per_cm3": 2.6e+20, "conduction_bottom_at": "Γ", "distance_to_the_next_conduction_band_eV": 0.0, "hole_mass_mₑ": 4.0, "hole_masses_by_direction_mₑ": {"in the ab plane": 4.0, "along c": 4.0}, "hole_density_of_states_mass_mₑ": 13, "effective_density_of_valence_states_at_300_K_per_cm3": 1.2e+21, "valence_top_at": "near k = (0.6, −0.21, 0.11)", "distance_to_the_next_valence_band_eV": 0.0}, "structure": {"cell": {"a": 6.474, "c": 11.673}, "sites": [["Cd", "2a", 0, 0, 0.25], ["Hf", "2c", "1/3", "2/3", 0.25], ["Cl", "12i", 0.0288, 0.3535, 0.1273]], "relaxed_in": "r²SCAN+rVV10", "starting_structure": "a calculated one, made by putting other elements into a structure from the Materials Project or the Crystallography Open Database and relaxing it with the learned potential PET-OMat"}, "ground_state": {"method": "r²SCAN+rVV10", "program": "dft", "energy_above_hull_meV_per_atom": 0, "magnetic_order": "none"}, "notes_on_the_results": {"notes": ["Electrons, whose edge lies at Γ: 2.39 mₑ in the ab plane and 75 along c, with a harmonic mean of 3.53. Their density-of-states mass, with all bands and valleys, is 4.74 mₑ. At the edge's own wavevector, the next band lies 0.04 eV higher. Among the states within 0.1 eV of the edge, that vertical distance falls to zero.", "A check of the slopes at some points suggests that the interpolation makes the holes about 8% too heavy."], "on_the_method": {"known_error": "We have no test on bands as narrow as its electrons' and holes', whose masses depend strongly on the functional, and whose real carriers often hop as small polarons."}}, "run_times": {"this_property": ["r²SCAN+rVV10 single point with band energies, 5 runs (16 atoms, 32 k-points): from 12 s (bands at 28 k-points) to 45 s (bands at 133 k-points) on 16 vCPUs (Intel Xeon), summing to 2.3 min.", "r²SCAN+rVV10 single point with band energies (16 atoms, 32 k-points, bands at 1 k-point): 17 s on 4 vCPUs (Intel Xeon).", "BoltzTraP2, band interpolation and Boltzmann transport (16 atoms, 13 bands, 300 irreducible k-points): 6 s on 4 vCPUs (AMD EPYC).", "Together these used 38 vCPU-minutes."]}}